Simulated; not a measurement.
{"formula": "PtAs2", "space_group": "Pa-3", "property": "the gap in a hybrid that is tuned to an exact condition in this crystal", "method": {"name": "an optimally tuned hybrid, starting from the crystal as relaxed in r²SCAN", "program": "Our DFT code; Quantum ESPRESSO 7.5 and the patched development version 8.0dev_s227 for the tuning; Wannier90 4.0.3", "run_in": "an optimally tuned hybrid", "in_general": "It is a PBE-based variant of Wing et al.'s hybrid (arXiv:2012.03278). Exact exchange has a share 1/ε∞ at long range. At short range it is tuned until removing an electron from a valence Wannier function costs its level's depth. Elements beyond Ni bring spin–orbit coupling. On 16 simple solids' measured cells, ours missed measured gaps by 0.13 eV on average, 0.4 at worst, allowing for omitted zero-point motion. Quantum ESPRESSO gives the energies, Wannier90 the function, pydefect the images' term and our DFT code the bands. Our own scripts find the share and the function's level and spread, and take spin–orbit coupling and off-mesh edges from a simpler hybrid."}, "notes": ["The crystal as relaxed in r²SCAN was calculated, with no atom moved, in a hybrid based on PBE whose share of exact exchange changes smoothly with the distance between electrons, from one value to another, and is half-way at 1.3 Å. That distance, set by a range parameter of 0.2 per bohr, is held fixed. Quantum ESPRESSO and Wannier90 tuned the share, and our DFT code gave the bands.", "None of the solids behind this hybrid's stated error has an element beyond Ba, so its error here may be larger."], "caution": "Some of these results are doubtful; see the notes after them.", "values": {"band_gap_by_the_optimally_tuned_hybrid_in_eV": null, "excess_of_the_least_direct_gap_over_the_band_gap_by_the_optimally_tuned_hybrid_in_eV": null, "tuned_share_of_exact_exchange_at_short_range_in_%": 17.5, "spread_of_the_Wannier_function_that_it's_tuned_on_in_Å²": 4.85}, "structure": {"cell": {"a": 6.009}, "sites": [["Pt", "4a", 0, 0, 0], ["As", "8c", 0.384, 0.384, 0.384]], "relaxed_in": "r²SCAN", "starting_structure": "a measured one from the Crystallography Open Database"}, "notes_on_the_results": {"notes": ["At long range the share is 4.2%, the inverse of the electronic permittivity, which by perturbation theory in r²SCAN is 23.6.", "The share at short range was tuned on a Wannier function of the topmost isolated valence bands (8 per formula unit). Of the functions nearest to As, which make up 93% of the levels near the valence top, it had the highest mean level in a first trial. Its centre is 1.20 Å from As and 1.22 Å from another As, and its spread is 4.85 Å².", "In exact theory, taking an electron out of the highest filled level costs just that level's depth. A solid's bands are too spread out to show whether a hybrid obeys this, so it is asked of the function. In a cell of 48 atoms, with 0.09 eV added for the hole's periodic images, taking the electron out cost 0.01 eV more than the depth at a share of 17%, and 0.06 eV less than the depth at a share of 22%. A straight line through those gives the tuned share, 17.5%. An error of a tenth in the images' term would move that by 0.7 points.", "Band gap in the tuned hybrid, without spin–orbit coupling: 0.43 eV, indirect, from a point near k = (0.37, 0.37, 0) to R. The least direct gap is 1.22 eV, at R. Here k is in the reciprocal axes of the conventional cell.", "The gap with the coupling isn't given. With the coupling, r²SCAN's gap is 0.38 eV, but it may be one between inverted bands, which this hybrid would misjudge. In an ordinary gap the coupling makes about the same change in r²SCAN and in the hybrid, and that couldn't be shown here."]}, "run_times": {"this_calculation": ["Our DFT code, r²SCAN DFPT permittivity and Born charges with their ground state (12 atoms, 5×5×5 k-mesh, 10×10×10 k-mesh for the field's response in a reduced basis): 2.8 min on 16 vCPUs (AMD EPYC).", "pydefect, image-charge correction: 2 s on 4 vCPUs (AMD EPYC).", "Our DFT code, PBE-based global hybrid single point (12 atoms, 5×5×5 k-mesh): 24 s on 16 vCPUs (AMD EPYC).", "Our DFT code, PBE-based global hybrid single point with band energies (12 atoms, 5×5×5 k-mesh, bands at 3 k-points): 64 s on 16 vCPUs (AMD EPYC).", "Our DFT code, range-separated hybrid single point (12 atoms, 5×5×5 k-mesh): 24 s on 16 vCPUs (AMD EPYC).", "Our DFT code, r²SCAN+SOC single point with band energies (12 atoms, 54 k-points, with a search for the band edges over many further k-points): 5.8 min on 16 vCPUs (AMD EPYC)."]}}